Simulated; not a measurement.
{"formula": "La2AgCuO2Se2", "space_group": "P-4m2", "property": "infrared spectrum", "method": {"name": "r²SCAN, from the harmonic vibrations at Γ and the Born charges", "program": "dft", "known_error": "In our tests of r²SCAN on 200 measured infrared and Raman lines of 41 crystals, half of the frequencies were within 1.6% and nine in ten within 7%, soft ones worst, but no intensity was compared with a measurement."}, "notes": ["By symmetry, the optical modes are 2A1, seen in Raman spectra alone; and 5B2 + 7E, seen in both Raman and infrared spectra.", "Only a few kinds of bond are examined in naming a mode's motion, so it may also stretch others.", "The lines are at their harmonic, transverse frequencies, and a negative one is imaginary. Stability away from Γ wasn't calculated. Intensities are areas, averaged over directions and for a mole of the formula as it's written. A relative one has the largest as 100, and is null where symmetry forbids the line. Brackets give the direction of the field that is absorbed. Only the main shares of the kinetic energy are given.", "The remaining notes are on the crystal's structure and ground state.", "r²SCAN binds monovalent Cu in oxides too weakly against divalent Cu and the metal, by about 0.1 eV for each Cu atom in our test against measurement. So it makes Cu₂O unstable against CuO and Cu, though the real one is stable.", "r²SCAN puts Cu's and Ag's filled d levels too high, so such a compound's gap is typically 0.6 to 1.1 eV too narrow, and can close."], "caution": "Some of these results are doubtful; see the notes after them.", "values": {"infrared_active_lines": 12, "strongest_line_cm-1": 294, "its_intensity_km_per_mol": 2858, "total_intensity_km_per_mol": 5428, "highest_polar_longitudinal_frequency_cm-1": 532, "lines": [{"frequency_cm-1": -7, "symmetry": "E (⊥ c)", "relative_intensity": 3, "raman_active": true, "kinetic_energy": "Ag 34%, Se 29%, Cu 24%"}, {"frequency_cm-1": 48, "symmetry": "B2 (∥ c)", "relative_intensity": 1, "raman_active": true, "kinetic_energy": "Cu 79%, Ag 17%"}, {"frequency_cm-1": 67, "symmetry": "E (⊥ c)", "relative_intensity": 0, "raman_active": true, "kinetic_energy": "Cu 56%, Se 24%"}, {"frequency_cm-1": 79, "symmetry": "E (⊥ c)", "relative_intensity": 13, "raman_active": true, "kinetic_energy": "Se 47%, La 29%"}, {"frequency_cm-1": 84, "symmetry": "B2 (∥ c)", "relative_intensity": 2, "raman_active": true, "kinetic_energy": "La 48%, Ag 25%"}, {"frequency_cm-1": 119, "symmetry": "E (⊥ c)", "relative_intensity": 0, "raman_active": true, "kinetic_energy": "La 95%"}, {"frequency_cm-1": 143, "symmetry": "B2 (∥ c)", "relative_intensity": 8, "raman_active": true, "kinetic_energy": "Se 54%, Ag 41%"}, {"frequency_cm-1": 155, "symmetry": "E (⊥ c)", "relative_intensity": 4, "raman_active": true, "kinetic_energy": "Se 73%, Ag 22%"}, {"frequency_cm-1": 161, "symmetry": "A1", "relative_intensity": null, "raman_active": true, "kinetic_energy": "Se 81%, La 19%"}, {"frequency_cm-1": 196, "symmetry": "A1", "relative_intensity": null, "raman_active": true, "kinetic_energy": "La 81%, Se 19%"}, {"frequency_cm-1": 294, "symmetry": "E (⊥ c)", "relative_intensity": 100, "raman_active": true, "kinetic_energy": "O 91%", "motion": "stretches La–O"}, {"frequency_cm-1": 301, "symmetry": "B2 (∥ c)", "relative_intensity": 0, "raman_active": true, "kinetic_energy": "O 100%", "motion": "stretches La–O"}, {"frequency_cm-1": 424, "symmetry": "E (⊥ c)", "relative_intensity": 0, "raman_active": true, "kinetic_energy": "O 100%", "motion": "stretches La–O"}, {"frequency_cm-1": 439, "symmetry": "B2 (∥ c)", "relative_intensity": 58, "raman_active": true, "kinetic_energy": "O 91%", "motion": "stretches La–O"}]}, "structure": {"cell": {"a": 4.096, "c": 9.142}, "sites": [["Ag", "1a", 0, 0, 0], ["La", "2g", 0, 0.5, 0.3664], ["Cu", "1b", 0.5, 0.5, 0], ["O", "1c", 0.5, 0.5, 0.5], ["O", "1d", 0, 0, 0.5], ["Se", "2g", 0, 0.5, 0.8163]], "relaxed_in": "r²SCAN", "starting_structure": "a calculated one from the Open Quantum Materials Database"}, "ground_state": {"method": "r²SCAN", "program": "dft", "energy_above_hull_meV_per_atom": 29, "magnetic_order": "none"}, "notes_on_the_results": {"notes": ["The Born charges, as means over directions and each element's atoms, are 0.90 for Ag, 4.69 for La, 1.05 for Cu, −3.30 for O and −2.36 for Se.", "The lowest vibration at Γ, at 7i cm⁻¹, is too near zero to tell whether the crystal would distort."]}, "run_times": {"this_property": ["r²SCAN DFPT Γ-point phonons, permittivity and Born charges with their ground state (8 atoms, 100 k-points, further k-points of its own for the field's response): 35 s on 16 vCPUs (AMD EPYC).", "r²SCAN DFPT Γ-point phonons with their ground state (8 atoms, 384 k-points): 53 s on 16 vCPUs (AMD EPYC).", "Together these used 23 vCPU-minutes."]}}